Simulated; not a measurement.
{"formula": "Cu2HgSiSeS3", "space_group": "Cm", "property": "spontaneous polarisation and its reversal", "method": {"name": "r²SCAN, with a search for a non-polar structure from which the Berry phase could be followed, at 0 K", "program": "The DFT code, with our own scripts for that search", "known_error": "The error of these figures isn't known, since our tests against measurement counted no such run."}, "notes": ["Of four far references that were found, DFT was given only the one that a learned potential, PET-OMat, chose after relaxing each itself. No value here is the potential's.", "References were sought only in the crystal's primitive cell. An antipolar order that needs a larger cell wasn't tried, and could lie far lower, even below the crystal.", "The search can miss a real ferroelectric, as in our tests it did NaNO₂, which reverses by turning its groups.", "The values leave out spin–orbit coupling.", "The remaining notes are on the crystal's structure and ground state.", "r²SCAN puts Cu's and Ag's filled d levels too high, so such a compound's gap is typically 0.6 to 1.1 eV too narrow, and can close."], "caution": "Some of these results are doubtful; see the notes after them.", "structure": {"cell": {"a": 7.843, "b": 7.825, "c": 6.487, "beta": 126.53}, "sites": [["Cu", "4b", 0, 0.2352, 0], ["Hg", "2a", 0.4923, 0, 0.488], ["Si", "2a", 0.9786, 0, 0.4771], ["Se", "2a", 0.3418, 0, 0.7573], ["S", "2a", 0.8973, 0, 0.7409], ["S", "4b", 0.3579, 0.2832, 0.2236]], "relaxed_in": "r²SCAN", "starting_structure": "a calculated one from the Open Quantum Materials Database"}, "values": {"spontaneous_polarisation_μC_per_cm2": null, "switching_barrier_upper_bound_meV_per_atom": null, "polar_well_depth_upper_bound_meV_per_atom": null, "ideal_switching_field_upper_bound_MV_per_cm": null}, "ground_state": {"method": "r²SCAN", "program": "dft", "energy_above_hull_meV_per_atom": 30, "magnetic_order": "none"}, "notes_on_the_results": {"notes": ["This run failed a check, so its figures are only in these notes, as calculated, and aren't given as values. The non-polar structure that was found is so distant that, without a firm path to it, it says little of the polar well.", "No polarisation or barrier is given. The reference is a non-polar structure halfway to the reversed crystal, but it has no gap, or one under 0.15 eV, in r²SCAN (whose gaps are usually too narrow). Each atom is taken straight to a nearby place of its kind in the reversed copy, so routes on which a group turns far, and most on which layers slide, aren't tried.", "Relaxed with its symmetry held, the reference has space group P-1, and came out 470 meV per atom above the crystal.", "With its own axes and origin, it has a = 5.299 Å, b = 5.323 Å, c = 6.597 Å, alpha = 108.19°, beta = 108.16° and gamma = 93.07°, with Cu at 1a (0, 0, 0), Cu at 1e (0.5, 0.5, 0), Hg at 1f (0.5, 0, 0.5), Si at 1g (0, 0.5, 0.5), Se at 1b (0, 0, 0.5), S at 1h (0.5, 0.5, 0.5) and S at 2i (0.1398, 0.6403, 0.8704).", "The reference lies so high that it says little of how firmly the crystal is polar, and no depth is given for the polar well.", "The search found only far references, which take a large shear, or a shift of over 1.2 Å for some atom or 0.56 Å as a root mean square. A real crystal may well not switch by so long a route."]}, "run_times": {"this_property": ["The learned potential PET-OMat, screening of polarisation-switching paths (8 atoms, 4 paths): 20 s on 4 vCPUs (AMD EPYC).", "r²SCAN relaxation, 2 runs (8 atoms): 24 s (294 k-points, 8 steps) and 30 s (150 k-points, 11 steps) on 16 vCPUs.", "r²SCAN single point (8 atoms, 560 k-points): 13 s on 16 vCPUs (AMD EPYC).", "Together these used 19 vCPU-minutes."]}}